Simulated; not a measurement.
{"formula": "HfZrTiNb", "space_group": "P4mm", "property": "orbital make-up of the electronic states", "method": {"name": "r²SCAN, with Löwdin's projections of the states", "program": "our DFT code", "known_error": "In our tests on 61 crystals, our DFT code and VASP agreed within 0.05 eV on a centre and 1 point on a share nine times in ten, but another choice of orbitals often changes a share by 10 to 60% of itself, and typically moves a centre by 0.1 eV, or by 0.3 for an early metal's d and 0.7 for a metal's p."}, "notes": ["Our DFT code projects the states on free atoms' orbitals, made orthogonal by Löwdin's method, and our own script averages over energy, so counts and shares are approximate.", "A shell's centre is the mean energy of the middle 80% of its filled states, over all its element's atoms, and its marks are the means around their 10% and 90% points. Its count includes its share of the bonds, so a formally empty shell has one too.", "Energies are from the Fermi level, and states are counted down to −17 eV. A shell may have gaps between its marks, so its centre is a mean and needn't be a level. Weight in a distant band can pull a mark far out, and the centre too.", "Densities of states are of both spins, and are converged to about 5%, except beside narrow peaks and in dips. Those at the Fermi level are averaged over about 0.1 eV, so beside a steep edge they take in its tail.", "The rest of the states lies in shells that aren't named, such as most elements' outer s, or in no orbital, as between the atoms. Most metals' empty p shells aren't projected on, so their neighbours' counts and shares take in part of that weight.", "These states are calculated without spin–orbit coupling, which would split Hf 5d."], "values": {"filled_shells": {"Hf 5d": {"electrons_per_atom": 3.0, "centre_eV": -1.46, "lower_mark_eV": -3.0, "upper_mark_eV": -0.3}, "Zr 4d": {"electrons_per_atom": 3.1, "centre_eV": -1.41, "lower_mark_eV": -2.9, "upper_mark_eV": -0.2}, "Ti 3d": {"electrons_per_atom": 2.8, "centre_eV": -1.43, "lower_mark_eV": -2.8, "upper_mark_eV": -0.3}, "Nb 4d": {"electrons_per_atom": 4.5, "centre_eV": -1.64, "lower_mark_eV": -3.0, "upper_mark_eV": -0.5}}, "states_at_the_fermi_level_per_eV_per_atom": 1.26, "mean_states_per_eV_per_atom_in_ranges_from_the_fermi_level": {"−1.5 to 0 eV": 1.33, "−0.3 to 0 eV": 1.17, "0 to 0.3 eV": 1.32, "0 to 1.5 eV": 1.09}, "shares_at_the_fermi_level_percent": {"Zr 4d": 25, "Hf 5d": 22, "Ti 3d": 19, "Nb 4d": 18, "the rest": 16}, "states_at_the_fermi_level_per_eV_per_atom_of_its_element": {"Hf 5d": 1.09, "Zr 4d": 1.27, "Ti 3d": 0.96, "Nb 4d": 0.88}}, "structure": {"cell": {"a": 3.458, "c": 6.798}, "sites": [["Hf", "1a", 0, 0, 0], ["Zr", "1b", 0.5, 0.5, 0.2905], ["Ti", "1b", 0.5, 0.5, 0.7332], ["Nb", "1a", 0, 0, 0.5624]], "relaxed_in": "r²SCAN", "starting_structure": "a calculated one from the Alexandria database"}, "ground_state": {"method": "r²SCAN", "program": "our DFT code", "energy_above_hull_meV_per_atom": 105, "magnetic_order": "none"}, "notes_on_the_results": {"notes": ["Within 1.5 eV of the Fermi level the density of states, per eV and atom and averaged over about 0.1 eV, is highest (2.15) at −1.15 eV. It stays above half of that from −1.33 to −0.38 eV. Within 1.5 eV of the Fermi level it is lowest (0.49) at the upper end of that range."]}, "run_times": {"this_property": ["Our DFT code, r²SCAN single point with density of states (4 atoms, 600 k-points, 3,610-point k-mesh for the density of states): 78 s on 4 vCPUs (Intel Xeon)."]}}